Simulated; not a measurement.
{"formula": "Y4MgS7", "space_group": "Cm", "property": "electric field gradients and quadrupole couplings", "method": {"name": "r²SCAN", "program": "dft", "known_error": "In our tests on 74 crystals, 83 quadrupole couplings of various elements lay typically 10% from the measured ones, and within 25% four times in five, though small ones can be far off."}, "notes": ["The gradients are for atoms at rest. Vzz is the tensor's principal value of largest size. A coupling is the size of eQVzz/h, for the isotope's tabulated quadrupole moment Q (Stone, IAEA, INDC(NDS)-0833, 2021). A site's number counts its element's sites in the structure's order.", "The remaining notes are on the crystal's structure and ground state.", "The gap in r²SCAN is typically 20 to 30% too narrow, by our tests."], "caution": "Some of these results are doubtful; see the notes after them.", "values": {"sites": {"Y1": {"Vzz_1e21_V_per_m2": -3.99, "asymmetry": 0.09}, "Y2": {"Vzz_1e21_V_per_m2": -1.71, "asymmetry": 0.29}, "Y3": {"Vzz_1e21_V_per_m2": -5.15, "asymmetry": 0.92}, "Y4": {"Vzz_1e21_V_per_m2": 6.69, "asymmetry": 0.72}, "Mg": {"Vzz_1e21_V_per_m2": -0.51, "asymmetry": 0.29, "Vzz_axis": "towards a neighbouring S", "isotope": "25Mg", "quadrupole_coupling_size_MHz": 2.46, "highest_NQR_line_MHz": 0.727}, "S1": {"Vzz_1e21_V_per_m2": 2.26, "asymmetry": 0.6, "isotope": "33S", "quadrupole_coupling_size_MHz": 3.8, "highest_NQR_line_MHz": 2.01}, "S2": {"Vzz_1e21_V_per_m2": -4.18, "asymmetry": 0.23, "isotope": "33S", "quadrupole_coupling_size_MHz": 7.01, "highest_NQR_line_MHz": 3.53}, "S3": {"Vzz_1e21_V_per_m2": -1.96, "asymmetry": 0.2, "isotope": "33S", "quadrupole_coupling_size_MHz": 3.29, "highest_NQR_line_MHz": 1.66}, "S4": {"Vzz_1e21_V_per_m2": -0.75, "asymmetry": 0.33, "isotope": "33S", "quadrupole_coupling_size_MHz": 1.25, "highest_NQR_line_MHz": 0.637}, "S5": {"Vzz_1e21_V_per_m2": -2.23, "asymmetry": 0.03, "isotope": "33S", "quadrupole_coupling_size_MHz": 3.74, "highest_NQR_line_MHz": 1.87}, "S6": {"Vzz_1e21_V_per_m2": -2.34, "asymmetry": 0.08, "isotope": "33S", "quadrupole_coupling_size_MHz": 3.93, "highest_NQR_line_MHz": 1.97}, "S7": {"Vzz_1e21_V_per_m2": 1.94, "asymmetry": 0.88, "isotope": "33S", "quadrupole_coupling_size_MHz": 3.26, "highest_NQR_line_MHz": 1.83}}}, "structure": {"cell": {"a": 12.589, "b": 3.804, "c": 11.485, "beta": 105.22}, "sites": [["Y", "2a", 0, 0, 0], ["Y", "2a", 0.1176, 0, 0.4375], ["Y", "2a", 0.307, 0, 0.2018], ["Y", "2a", 0.6929, 0, 0.7961], ["Mg", "2a", 0.89, 0, 0.5844], ["S", "2a", 0.0378, 0, 0.7831], ["S", "2a", 0.2718, 0, 0.6515], ["S", "2a", 0.3394, 0, 0.953], ["S", "2a", 0.5048, 0, 0.516], ["S", "2a", 0.6602, 0, 0.0577], ["S", "2a", 0.7479, 0, 0.366], ["S", "2a", 0.9636, 0, 0.2211]], "relaxed_in": "r²SCAN", "starting_structure": "a calculated one from the Materials Project"}, "ground_state": {"method": "r²SCAN", "program": "dft", "energy_above_hull_meV_per_atom": 24, "magnetic_order": "none"}, "notes_on_the_results": {"notes": ["Where the asymmetry is near 1, Vzz's sign and axis say little."]}, "run_times": {"this_property": ["r²SCAN single point with electric field gradients (12 atoms, 150 k-points): 20 s on 4 vCPUs (AMD EPYC)."]}}